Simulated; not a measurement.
{"title": "The residual resistivity of amorphous W36Si54C10", "composition, at.%": {"W": 35.7, "Si": 54.3, "C": 10.0}, "series": ["The residual resistivity of amorphous W–Si–C with W:Si about 2:3", "The residual resistivity of amorphous W–Si–C with about 10 at.% C"], "method": "The Kubo–Greenwood formula, summed by our own script on the levels and velocities of plane-wave PAW DFT in VASP 6.6.1, in r²SCAN, PBEsol and LDA, all on structures that PBEsol relaxed at 520 eV on 2×2×2 k-points. Each method has one self-consistent run on each cell, on 8 other inequivalent k-points, at 400 eV, with a Gaussian smearing of 0.1 eV and the PBE PAW datasets C, Si and W. The runs have no spin, and no moments were tried. A periodic cell conducts perfectly by itself, so each one's conductivity, as a mean over directions, was summed with an added scattering rate η of 0.1 to 0.5 eV (a Lorentzian's half width), and fitted to 1/(ρ + aη) + cη. The result is the cells' mean ρ, and the extrapolation is our own. The atoms are at rest, so it leaves out phonons, as well as grain boundaries, surfaces, spin–orbit coupling and localisation beyond the cell.", "structures found by": "Three glasses of 140 atoms in a cube were quenched on the learned potential PET-MAD-XS, which has no spin, with every mass set to 40 u. Each random packing was held at 4200 K for 4 ps, cooled to 1260 K at a fixed volume, in 20 ps, and then further at zero pressure. The learned potential PET-MAD relaxed its atoms, and PBEsol then relaxed those and its volume. That is a far faster quench than any real one, and a deposited film may be less dense, differently ordered, partly crystalline or of several phases.", "our tests": "We haven't tested the size of the glass's cell, or the speed of its quench.", "lab check": "This method missed its lab check on glasses. r²SCAN (or PBEsol, for one with moments) was off by a factor of 1.5 on average, where our limit for passing is 1.35, against the measured resistivities of 14 amorphous alloys of transition metals with Si, Al or N. It was too low for 12 of them, and sevenfold too low for the richest in Si. It also put two of Ti with Si in the wrong order, among three pairs that differ only in composition. All were of two elements, only one had N, and none had Cu, Ru, Rh, Ir, B, C, O or two transition metals.", "doubts": ["In our lab check, glasses with 65% of Si or more came out too low, by up to sevenfold."], "results": {"r²SCAN": {"the residual resistivity, in µΩ·cm": 257, "the same from each cell alone, µΩ·cm": [234, 270, 266], "the same from η of 0.2 to 0.6 eV, µΩ·cm": 252, "states at the Fermi level, per eV and atom": 0.36}, "PBEsol": {"the residual resistivity, in µΩ·cm": 241, "the same from each cell alone, µΩ·cm": [222, 252, 248], "the same from η of 0.2 to 0.6 eV, µΩ·cm": 236, "states at the Fermi level, per eV and atom": 0.39}, "LDA": {"the residual resistivity, in µΩ·cm": 240, "the same from each cell alone, µΩ·cm": [222, 251, 246], "the same from η of 0.2 to 0.6 eV, µΩ·cm": 235, "states at the Fermi level, per eV and atom": 0.39}}, "the methods' range, as % of their mean": 7, "each element's rough share of the states at the Fermi level within the atoms' spheres, in r²SCAN, %": {"W": 83, "Si": 14, "C": 3}, "the relaxed cells, in PBEsol": {"density, g/cm³": 9.68, "shortest and typical distance from an atom of the first element to the nearest of the second, Å": {"C–C": [2.67, 2.94], "C–W": [1.94, 2.08], "C–Si": [1.83, 2.11], "W–W": [2.52, 2.85], "W–Si": [2.38, 2.48], "Si–Si": [2.28, 2.48]}}, "the first cell": {"vectors, Å": [[12.529, 0.0, 0.0], [0.0, 12.529, 0.0], [0.0, 0.0, 12.529]], "atoms, Å": [["C", 10.23, 3.12, 3.31], ["C", 8.94, 5.98, 11.89], ["C", 1.32, 5.34, 6.92], ["C", 11.05, 1.76, 5.46], ["C", 4.1, 6.44, 7.7], ["C", 5.19, 8.51, 9.52], ["C", 5.15, 12.47, 4.84], ["C", 10.06, 8.48, 12.19], ["C", 4.05, 10.67, 8.39], ["C", 2.65, 2.89, 9.13], ["C", 6.37, 10.34, 6.25], ["C", 3.16, 6.95, 2.9], ["C", 0.35, 10.74, 8.57], ["C", 0.82, 9.77, 2.87], ["Si", 8.52, 10.61, 0.07], ["Si", 0.58, 6.42, 4.57], ["Si", 6.87, 0.7, 4.55], ["Si", 2.06, 8.16, 8.73], ["Si", 11.19, 5.79, 3.12], ["Si", 9.65, 12.26, 2.82], ["Si", 9.49, 2.79, 6.28], ["Si", 11.09, 5.0, 10.38], ["Si", 12.31, 6.18, 0.8], ["Si", 3.78, 1.35, 12.12], ["Si", 2.59, 12.2, 10.71], ["Si", 12.0, 1.12, 0.99], ["Si", 11.26, 8.82, 4.98], ["Si", 10.24, 6.84, 8.43], ["Si", 6.34, 4.19, 10.31], ["Si", 7.48, 10.31, 10.38], ["Si", 2.21, 1.09, 1.69], ["Si", 11.09, 2.02, 8.67], ["Si", 4.82, 8.0, 6.68], ["Si", 1.46, 9.29, 10.84], ["Si", 11.06, 11.28, 4.63], ["Si", 0.65, 0.99, 9.37], ["Si", 3.66, 5.32, 4.13], ["Si", 0.98, 2.89, 3.35], ["Si", 3.54, 10.64, 0.11], ["Si", 10.28, 1.53, 11.71], ["Si", 6.68, 6.87, 2.48], ["Si", 9.24, 2.42, 1.85], ["Si", 12.05, 3.43, 11.88], ["Si", 5.55, 2.89, 4.77], ["Si", 4.78, 5.49, 11.74], ["Si", 6.09, 2.02, 2.5], ["Si", 12.44, 0.99, 6.48], ["Si", 3.04, 1.99, 5.11], ["Si", 7.35, 11.5, 2.18], ["Si", 3.98, 0.45, 3.37], ["Si", 3.4, 7.64, 12.14], ["Si", 2.19, 5.64, 0.11], ["Si", 0.28, 8.08, 6.76], ["Si", 7.1, 7.58, 7.29], ["Si", 3.75, 1.28, 8.99], ["Si", 2.37, 9.52, 6.15], ["Si", 7.35, 2.72, 12.18], ["Si", 6.34, 2.87, 8.18], ["Si", 7.25, 8.31, 4.48], ["Si", 1.83, 5.76, 10.33], ["Si", 6.09, 12.41, 8.47], ["Si", 7.99, 1.14, 9.63], ["Si", 6.02, 7.71, 0.36], ["Si", 9.1, 3.17, 9.87], ["Si", 10.45, 12.51, 9.88], ["Si", 0.98, 11.72, 0.3], ["Si", 10.94, 11.51, 12.43], ["Si", 0.2, 3.73, 7.04], ["Si", 0.79, 12.2, 4.09], ["Si", 10.68, 12.15, 7.21], ["Si", 7.61, 1.16, 7.01], ["Si", 8.29, 5.23, 7.14], ["Si", 6.62, 7.23, 9.7], ["Si", 8.49, 4.87, 2.19], ["Si", 5.9, 5.46, 5.5], ["Si", 1.61, 8.88, 1.16], ["Si", 9.47, 7.82, 3.45], ["Si", 8.58, 0.48, 0.64], ["Si", 11.16, 6.21, 6.23], ["Si", 9.17, 5.5, 4.8], ["Si", 10.19, 9.45, 1.75], ["Si", 4.93, 11.21, 2.04], ["Si", 3.84, 9.98, 4.2], ["Si", 2.24, 12.3, 5.95], ["Si", 2.36, 3.38, 0.8], ["Si", 12.31, 6.95, 10.91], ["Si", 10.31, 9.68, 7.42], ["Si", 5.32, 11.81, 10.85], ["Si", 4.35, 3.73, 6.71], ["Si", 8.28, 10.42, 5.9], ["W", 12.12, 8.08, 2.66], ["W", 5.93, 5.41, 8.03], ["W", 10.52, 4.3, 8.02], ["W", 5.08, 3.3, 0.56], ["W", 6.21, 10.5, 4.22], ["W", 6.06, 9.87, 8.23], ["W", 9.53, 3.94, 12.33], ["W", 8.17, 7.95, 11.61], ["W", 8.25, 3.29, 4.06], ["W", 12.06, 8.86, 9.16], ["W", 4.08, 6.86, 9.79], ["W", 0.61, 3.42, 9.58], ["W", 2.02, 2.01, 7.36], ["W", 9.17, 7.77, 5.98], ["W", 2.82, 4.82, 8.23], ["W", 4.85, 7.45, 4.22], ["W", 6.09, 4.58, 3.08], ["W", 12.02, 9.03, 12.32], ["W", 11.26, 3.97, 4.91], ["W", 2.35, 11.1, 2.31], ["W", 2.26, 11.65, 8.33], ["W", 0.09, 10.62, 6.57], ["W", 1.9, 4.21, 5.29], ["W", 11.88, 11.14, 2.18], ["W", 9.84, 6.76, 1.1], ["W", 4.32, 5.88, 1.62], ["W", 2.5, 6.99, 6.35], ["W", 2.07, 8.4, 3.8], ["W", 7.06, 5.38, 0.22], ["W", 8.52, 5.53, 9.97], ["W", 3.58, 2.98, 2.91], ["W", 6.12, 0.52, 0.48], ["W", 7.79, 9.03, 1.96], ["W", 8.62, 11.55, 8.39], ["W", 5.01, 1.3, 6.62], ["W", 5.71, 1.69, 10.44], ["W", 1.55, 5.25, 2.45], ["W", 8.66, 8.6, 8.93], ["W", 10.02, 10.0, 10.63], ["W", 3.24, 3.61, 10.95], ["W", 0.21, 6.14, 8.42], ["W", 3.81, 9.81, 10.24], ["W", 11.56, 3.78, 1.82], ["W", 1.28, 1.57, 11.82], ["W", 4.09, 8.7, 1.75], ["W", 4.46, 11.12, 6.41], ["W", 6.07, 10.18, 12.49], ["W", 9.25, 0.41, 5.26], ["W", 11.48, 1.4, 3.43], ["W", 0.13, 11.37, 10.47]]}, "run_times": ["melting and quenching, on the learned potential PET-MAD-XS, 3 runs (140 atoms): 839 to 1,617 s each on 4 vCPUs (AMD EPYC, Intel Xeon).", "relaxations with the learned potential PET-MAD, and not DFT, 3 runs (140 atoms): 20 to 43 s each on 4 vCPUs (Intel Xeon).", "PBEsol relaxation, in VASP, 5 runs (140 atoms): 273 to 1,653 s each on 32 vCPUs (AMD EPYC).", "r²SCAN single point with optical matrix elements, in VASP, 3 runs (140 atoms): 522 to 1,063 s each on 32 vCPUs (AMD EPYC).", "PBEsol single point with optical matrix elements, in VASP, 3 runs (140 atoms): 367 to 593 s each on 32 vCPUs (AMD EPYC, Intel Xeon).", "LDA single point with optical matrix elements, in VASP, 3 runs (140 atoms): 486 to 586 s each on 32 vCPUs (AMD EPYC)."]}